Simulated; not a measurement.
{"formula": "TbFeSi", "space_group": "P4/nmm", "property": "magnetic moments under pressure", "method": {"name": "r²SCAN, from cells of slightly less and more volume with the shape and atoms relaxed, at 0 K", "program": "our DFT code", "known_error": "In our tests of r²SCAN on three strongly magnetic metals, the net moment's fall with pressure was within 12% of the measured one in two of them, but three times too small in YFe₂, and in 29 crystals whose d ln m/d ln V was 1 or more, another meta-GGA found no magnetic order in half, and typically differed by a factor of two in the rest; none of those tests used our PAW files with 4f in the core."}, "notes": ["The remaining notes are on the crystal's structure and ground state.", "Tb is calculated as trivalent, with its 4f electrons held in the core, so their moment and levels are left out. Its PAW file is pslibrary's, regenerated with an added f projector that was set by agreement with VASP.", "r²SCAN puts the magnetic metals Cr, Fe and Co too low in energy beside many of their compounds, so one that has been made can seem unstable, most of all where that element is among its competing phases.", "r²SCAN can give a metal moments that are too large, or that the real one lacks, and can choose the wrong order."], "caution": "The crystal's structure or ground state is in some doubt; see the notes after the results.", "structure": {"origin_choice": 2, "cell": {"a": 4.075, "c": 6.59}, "sites": [["Tb", "2c", 0.25, 0.25, 0.3231], ["Fe", "2a", 0.75, 0.25, 0], ["Si", "2c", 0.25, 0.25, 0.8042]], "relaxed_in": "r²SCAN", "starting_structure": "a calculated one from the Materials Project"}, "values": {"log_moment_slope_with_log_volume": 0.91, "hydrostatic_bulk_modulus_GPa": 92.9}, "ground_state": {"method": "r²SCAN", "program": "our DFT code", "energy_above_hull_meV_per_atom": 53, "magnetic_order_without_4f_moments": "antiferromagnetic"}, "notes_on_the_results": {"notes": ["With 2% less and more volume (steps of 0.02 in ln V), and the shape and atoms relaxed, in the same magnetic order, the pressure changes by +1.94 and −1.78 GPa, which is a bulk modulus of 92.9 GPa. Each 1% of volume changes a by 0.32% and c by 0.36%.", "The integral of the spin density's size, which is 0.96 μB per atom, changes by −1.90% when squeezed and by +1.73% when stretched, so d ln m/d ln V is 0.91.", "The remaining notes are on the crystal's structure and ground state.", "Learned potentials relaxed some other structures of this formula and put them higher, and DFT didn't calculate them, so one may still be lower.", "In its magnetic order, a distortion strains the crystal by up to 0.7%, which is averaged out in the structure that is given."]}, "run_times": {"this_property": ["Our DFT code, r²SCAN relaxation in a fixed cell, 8 runs (12 atoms, 420 k-points, spin-polarised): from 30 s (1 step) to 71 s (4 steps) on 16 vCPUs (AMD EPYC), summing to 6.5 min."]}}